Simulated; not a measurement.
{"formula": "C12H10Cl2N2", "space_group": "P-1", "property": "band gap", "method": {"name": "HSE06, without phonons or spin–orbit coupling, but for the values that name the coupling", "program": "dft", "known_error": ""}, "notes": ["HSE06's band edges were sought on its k-mesh, at points where the ground state's bands lie at or near their edges, and where its own levels pointed to a narrower gap. So a place that symmetry doesn't fix is usually taken from those bands, and is only rough.", "Coordinates of k are in the reciprocal axes of the conventional cell."], "structure": {"cell": {"a": 6.16, "b": 7.24, "c": 11.72, "alpha": 84.9, "beta": 82.05, "gamma": 84.97}, "sites": [["C", "2i", 0.0151, 0.2585, 0.0667], ["C", "2i", 0.0185, 0.149, 0.1836], ["C", "2i", 0.179, 0.8029, 0.7312], ["C", "2i", 0.2056, 0.7505, 0.9764], ["C", "2i", 0.2776, 0.3285, 0.4987], ["C", "2i", 0.2906, 0.2919, 0.6145], ["C", "2i", 0.3339, 0.842, 0.4249], ["C", "2i", 0.3429, 0.8021, 0.5441], ["C", "2i", 0.376, 0.7131, 0.7694], ["C", "2i", 0.3879, 0.657, 0.8949], ["C", "2i", 0.4612, 0.285, 0.4176], ["C", "2i", 0.4865, 0.2067, 0.6528], ["H", "2i", 0.0424, 0.4039, 0.0751], ["H", "2i", 0.0236, -0.0003, 0.1726], ["H", "2i", 0.1495, 0.2051, 0.0042], ["H", "2i", 0.1646, 0.1704, 0.2227], ["H", "2i", 0.1285, 0.3905, 0.4675], ["H", "2i", 0.1846, 0.9112, 0.397], ["H", "2i", 0.2058, 0.6836, 0.0637], ["H", "2i", 0.236, 0.8965, 0.981], ["H", "2i", 0.3775, 0.5058, 0.9063], ["H", "2i", 0.4485, 0.3187, 0.0862], ["N", "2i", 0.1643, 0.8464, 0.621], ["N", "2i", 0.4483, 0.3282, 0.3037], ["Cl", "2i", 0.0647, 0.3517, 0.7125], ["Cl", "2i", 0.5, 0.1631, 0.7992]], "relaxed_in": "r²SCAN+rVV10", "starting_structure": "a measured one from the Crystallography Open Database"}, "values": {"band_gap_eV": 3.42, "gap_type": "indirect", "valence_top_at": "zone-boundary point k = (0, 0.5, 0)", "conduction_bottom_at": "zone-boundary point k = (0.5, 0, 0.5)", "least_direct_gap_eV": 3.63, "least_direct_gap_at": "near k = (0.25, 0.33, 0)", "band_gap_with_spin_orbit_eV": 3.42}, "ground_state": {"method": "r²SCAN+rVV10", "program": "dft", "energy_above_hull_meV_per_atom": 288, "band_gap_eV": 2.67, "magnetic_order": "none"}, "notes_on_the_results": {"notes": ["Spin–orbit coupling doesn't change the gap in r²SCAN on this structure, and so is taken not to change HSE06's.", "The remaining notes are on the crystal's structure and ground state.", "Its volume ends 5% smaller than in the measured structure from which it began. The calculation leaves out thermal and zero-point expansion."]}, "run_times": {"this_property": ["HSE06 single point with band energies (52 atoms, 24 k-points, bands at 6 k-points): 24 s on 32 vCPUs (AMD EPYC).", "r²SCAN single point, 2 runs (52 atoms): 7 s (24 k-points) and 15 s (80 k-points) on 16 vCPUs (AMD EPYC).", "r²SCAN single point with band energies, 2 runs (52 atoms, 24 k-points): 8 s (bands at 7 k-points) and 16 s (bands at 104 k-points) on 16 vCPUs (AMD EPYC).", "r²SCAN+SOC single point with band energies (52 atoms, 24 k-points, with a search for the band edges over many further k-points): 37 s on 16 vCPUs (Intel Xeon).", "Together these used 35 vCPU-minutes.", "Of these, the runs added for a study of the band edges with spin–orbit coupling (methods run: r²SCAN, r²SCAN+SOC) used 22 vCPU-minutes.", "A calculation may also rest on runs that weren't added for it."]}}